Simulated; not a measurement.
{"formula": "Rh2Zn", "space_group": "Cm", "property": "band gap", "method": {"name": "HSE06, without phonons or spin–orbit coupling", "program": "dft", "known_error": "In our tests HSE06 closed several narrow gaps, of up to 0.3 eV, and an optical one of 0.75 eV. A zero can also be false where the real crystal has a lower symmetry."}, "values": {"band_gap_eV": 0.0}, "structure": {"cell": {"a": 9.682, "b": 2.735, "c": 6.353, "beta": 103.4}, "sites": [["Rh", "2a", 0, 0, 0], ["Rh", "2a", 0.0636, 0, 0.6103], ["Rh", "2a", 0.3401, 0, 0.6669], ["Rh", "2a", 0.6772, 0, 0.3266], ["Zn", "2a", 0.4, 0, 0.283], ["Zn", "2a", 0.721, 0, 0.9368]], "relaxed_in": "r²SCAN", "starting_structure": "a calculated one from the Alexandria database"}, "ground_state": {"method": "r²SCAN", "program": "dft", "energy_above_hull_meV_per_atom": 78, "band_gap_eV": 0.0, "magnetic_order": "none"}, "run_times": {"this_property": ["HSE06 single point with band energies (6 atoms, 225 k-points, bands at 13 k-points): 22 s on 16 vCPUs (AMD EPYC)."]}}